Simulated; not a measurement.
{"series": "Capture at the (0/-1) level of Be_Ga in β-Ga₂O₃, alone and with a neighbouring defect", "what_changes": "the neighbour", "about": "These values are gathered from the members' own records, and the series may have further members that aren't given here. A pair of members is compared in the methods that have both. The methods disagree on it if two put it in opposite orders, each by more than any stated margin, and it's otherwise too close to tell if one is within that margin. Signs are counted likewise. A percentage is null where the mean size is within the margin. Agreement between methods doesn't show that they're right.", "quantities": [{"quantity": "the level above the valence band, in eV", "methods_and_checks": ["DFT, in supercells of 120 to 224 sites, with the screened hybrid HSE06, r²SCAN with 1/ε∞ of exact exchange (DD-r²SCAN), the middle-range hybrid HISS and plain r²SCAN. Each has its own band edges and its own curves, along the line between the two charges' minima. A small v is a vacancy. HSE06's levels passed their lab check, missing 55 measured ones, mostly in Si, Ge and GaN, by 0.13 eV on average (10% of the gap), while HISS's and r²SCAN's failed it. HSE06's differences within a host missed by 0.14 eV, nearly their own mean size, its only three in oxides were about 0.4 eV too shallow, and no gate oxide or silicon nitride was checked."], "members": [{"member": "Be_Ga", "note": "It lies on site 1 of Ga's 2 kinds (4 O at a mean 1.84 Å in the crystal). Its own record has further notes.", "HSE06": 1.2, "DD-r²SCAN": 2.04, "HISS": 1.88, "r²SCAN": 0.4}, {"member": "Be_Ga–C_O", "note": "It lies on site 1 of Ga's 2 kinds (4 O at a mean 1.84 Å in the crystal) and site 3 of O's 3 kinds (3 Ga at a mean 1.87 Å in the crystal). 0 is never the stable charge. Its own record has further notes.", "HSE06": 3.09, "DD-r²SCAN": 3.96, "HISS": 3.86, "r²SCAN": 2.23}, {"member": "Be_Ga–N_O", "note": "It lies on site 1 of Ga's 2 kinds (4 O at a mean 1.84 Å in the crystal) and site 3 of O's 3 kinds (3 Ga at a mean 1.87 Å in the crystal). 0 is never the stable charge if another defect of the same atoms counts at +1. Its own record has further notes.", "HSE06": 2.0, "DD-r²SCAN": 2.42, "HISS": 2.5, "r²SCAN": 0.96}, {"member": "Be_Ga–Mg_Ga", "note": "It lies on site 1 of Ga's 2 kinds (4 O at a mean 1.84 Å in the crystal) and site 2 of Ga's 2 kinds (6 O at a mean 2.00 Å in the crystal). Its own record has further notes.", "HSE06": 1.44, "DD-r²SCAN": 1.9, "HISS": 2.02}, {"member": "Al_Ga–Be_Ga", "note": "It lies on site 1 of Ga's 2 kinds (4 O at a mean 1.84 Å in the crystal) and site 2 of Ga's 2 kinds (6 O at a mean 2.00 Å in the crystal). Its own record has further notes.", "HSE06": 1.22, "DD-r²SCAN": 2.06, "HISS": 1.89, "r²SCAN": 0.41}, {"member": "Be_Ga–S_O", "note": "It lies on site 1 of Ga's 2 kinds (4 O at a mean 1.84 Å in the crystal) and site 1 of O's 3 kinds (3 Ga at a mean 1.91 Å in the crystal). 0 is never the stable charge.", "HSE06": 1.95, "DD-r²SCAN": 2.68, "r²SCAN": 1.21}, {"member": "Be_Ga–Ca_Ga", "note": "It lies on site 1 of Ga's 2 kinds (4 O at a mean 1.84 Å in the crystal) and site 2 of Ga's 2 kinds (6 O at a mean 2.00 Å in the crystal). Its own record has further notes.", "HSE06": 1.57, "DD-r²SCAN": 2.01, "HISS": 2.09, "r²SCAN": 0.45}, {"member": "Be_Ga–Fe_Ga", "note": "It lies on site 1 of Ga's 2 kinds (4 O at a mean 1.84 Å in the crystal) and site 2 of Ga's 2 kinds (6 O at a mean 2.00 Å in the crystal).", "HSE06": 1.31, "HISS": 1.54, "r²SCAN": 1.06}, {"member": "Be_Ga–Zn_Ga", "note": "It lies on site 1 of Ga's 2 kinds (4 O at a mean 1.84 Å in the crystal) and site 2 of Ga's 2 kinds (6 O at a mean 2.00 Å in the crystal). Its own record has further notes.", "HSE06": 1.42, "DD-r²SCAN": 1.84, "HISS": 1.93, "r²SCAN": 0.32}, {"member": "Be_Ga–In_Ga", "note": "It lies on site 1 of Ga's 2 kinds (4 O at a mean 1.84 Å in the crystal) and site 2 of Ga's 2 kinds (6 O at a mean 2.00 Å in the crystal). Its own record has further notes.", "HSE06": 1.17, "DD-r²SCAN": 1.98, "HISS": 1.82, "r²SCAN": 0.42}]}, {"quantity": "the mean of the two charges' relaxation energies, in eV", "methods_and_checks": ["DFT, in supercells of 120 to 224 sites, with the screened hybrid HSE06, r²SCAN with 1/ε∞ of exact exchange (DD-r²SCAN), the middle-range hybrid HISS and plain r²SCAN. Each has its own band edges and its own curves, along the line between the two charges' minima. A small v is a vacancy. These missed their lab check: 20 in HSE06, mostly in GaN, were too large by 0.17 eV on average (53% of their mean), as an offset and not a factor, though changes within a host were good to 28%."], "members": [{"member": "Be_Ga", "note": "It lies on site 1 of Ga's 2 kinds (4 O at a mean 1.84 Å in the crystal). Its own record has further notes. r²SCAN's rests on an extended curve.", "HSE06": 1.37, "DD-r²SCAN": 1.65, "HISS": 1.76, "r²SCAN": 0.94}, {"member": "Be_Ga–C_O", "note": "It lies on site 1 of Ga's 2 kinds (4 O at a mean 1.84 Å in the crystal) and site 3 of O's 3 kinds (3 Ga at a mean 1.87 Å in the crystal). 0 is never the stable charge. Its own record has further notes.", "HSE06": 1.65, "DD-r²SCAN": 1.82, "HISS": 1.85, "r²SCAN": 1.56}, {"member": "Be_Ga–N_O", "note": "It lies on site 1 of Ga's 2 kinds (4 O at a mean 1.84 Å in the crystal) and site 3 of O's 3 kinds (3 Ga at a mean 1.87 Å in the crystal). 0 is never the stable charge if another defect of the same atoms counts at +1. Its own record has further notes. HSE06's, DD-r²SCAN's, HISS's and r²SCAN's rest on an extended curve.", "HSE06": 2.98, "DD-r²SCAN": 3.25, "HISS": 3.54, "r²SCAN": 2.41}, {"member": "Be_Ga–Mg_Ga", "note": "It lies on site 1 of Ga's 2 kinds (4 O at a mean 1.84 Å in the crystal) and site 2 of Ga's 2 kinds (6 O at a mean 2.00 Å in the crystal). Its own record has further notes. HSE06's, DD-r²SCAN's, HISS's and r²SCAN's rest on an extended curve.", "HSE06": 3.46, "DD-r²SCAN": 3.9, "HISS": 4.32, "r²SCAN": 2.5}, {"member": "Al_Ga–Be_Ga", "note": "It lies on site 1 of Ga's 2 kinds (4 O at a mean 1.84 Å in the crystal) and site 2 of Ga's 2 kinds (6 O at a mean 2.00 Å in the crystal). Its own record has further notes. r²SCAN's rests on an extended curve.", "HSE06": 1.38, "DD-r²SCAN": 1.66, "HISS": 1.77, "r²SCAN": 0.95}, {"member": "Be_Ga–S_O", "note": "It lies on site 1 of Ga's 2 kinds (4 O at a mean 1.84 Å in the crystal) and site 1 of O's 3 kinds (3 Ga at a mean 1.91 Å in the crystal). 0 is never the stable charge.", "DD-r²SCAN": 1.1, "HISS": 1.14, "r²SCAN": 0.89}, {"member": "Be_Ga–Ca_Ga", "note": "It lies on site 1 of Ga's 2 kinds (4 O at a mean 1.84 Å in the crystal) and site 2 of Ga's 2 kinds (6 O at a mean 2.00 Å in the crystal). Its own record has further notes. HSE06's, DD-r²SCAN's, HISS's and r²SCAN's rest on an extended curve. In r²SCAN the relaxation energy of Be_Ga–Ca_Ga(0) is from a calculated point that the curves leave out, where the carrier has partly spread.", "HSE06": 3.52, "DD-r²SCAN": 3.94, "HISS": 4.33}, {"member": "Be_Ga–Fe_Ga", "note": "It lies on site 1 of Ga's 2 kinds (4 O at a mean 1.84 Å in the crystal) and site 2 of Ga's 2 kinds (6 O at a mean 2.00 Å in the crystal). r²SCAN's rests on an extended curve.", "HSE06": 1.42, "HISS": 1.5, "r²SCAN": 1.28}, {"member": "Be_Ga–Zn_Ga", "note": "It lies on site 1 of Ga's 2 kinds (4 O at a mean 1.84 Å in the crystal) and site 2 of Ga's 2 kinds (6 O at a mean 2.00 Å in the crystal). Its own record has further notes. HSE06's, DD-r²SCAN's, HISS's and r²SCAN's rest on an extended curve.", "HSE06": 3.46, "DD-r²SCAN": 3.87, "HISS": 4.27, "r²SCAN": 2.55}, {"member": "Be_Ga–In_Ga", "note": "It lies on site 1 of Ga's 2 kinds (4 O at a mean 1.84 Å in the crystal) and site 2 of Ga's 2 kinds (6 O at a mean 2.00 Å in the crystal). Its own record has further notes. r²SCAN's rests on an extended curve.", "HSE06": 1.26, "DD-r²SCAN": 1.5, "HISS": 1.59, "r²SCAN": 0.81}]}, {"quantity": "the classical barrier to capturing an electron, in eV, where the level is in the gap and the curves give one under 2.5", "methods_and_checks": ["DFT, in supercells of 120 to 224 sites, with the screened hybrid HSE06, r²SCAN with 1/ε∞ of exact exchange (DD-r²SCAN), the middle-range hybrid HISS and plain r²SCAN. Each has its own band edges and its own curves, along the line between the two charges' minima. A small v is a vacancy. These missed their lab check: half of 16 in HSE06 were 0.12 to 2.3 eV where the measured activation energy is under 0.09, so a high one doesn't show that the real capture is slow."], "members": [{"member": "Be_Ga", "note": "It lies on site 1 of Ga's 2 kinds (4 O at a mean 1.84 Å in the crystal). Its own record has further notes."}, {"member": "Be_Ga–C_O", "note": "It lies on site 1 of Ga's 2 kinds (4 O at a mean 1.84 Å in the crystal) and site 3 of O's 3 kinds (3 Ga at a mean 1.87 Å in the crystal). 0 is never the stable charge. Its own record has further notes.", "HSE06": 0.06, "DD-r²SCAN": 0.01, "HISS": 0.02}, {"member": "Be_Ga–N_O", "note": "It lies on site 1 of Ga's 2 kinds (4 O at a mean 1.84 Å in the crystal) and site 3 of O's 3 kinds (3 Ga at a mean 1.87 Å in the crystal). 0 is never the stable charge if another defect of the same atoms counts at +1. Its own record has further notes. DD-r²SCAN's rests on an extended curve."}, {"member": "Be_Ga–Mg_Ga", "note": "It lies on site 1 of Ga's 2 kinds (4 O at a mean 1.84 Å in the crystal) and site 2 of Ga's 2 kinds (6 O at a mean 2.00 Å in the crystal). Its own record has further notes. DD-r²SCAN's and HISS's rest on an extended curve."}, {"member": "Al_Ga–Be_Ga", "note": "It lies on site 1 of Ga's 2 kinds (4 O at a mean 1.84 Å in the crystal) and site 2 of Ga's 2 kinds (6 O at a mean 2.00 Å in the crystal). Its own record has further notes."}, {"member": "Be_Ga–S_O", "note": "It lies on site 1 of Ga's 2 kinds (4 O at a mean 1.84 Å in the crystal) and site 1 of O's 3 kinds (3 Ga at a mean 1.91 Å in the crystal). 0 is never the stable charge."}, {"member": "Be_Ga–Ca_Ga", "note": "It lies on site 1 of Ga's 2 kinds (4 O at a mean 1.84 Å in the crystal) and site 2 of Ga's 2 kinds (6 O at a mean 2.00 Å in the crystal). Its own record has further notes. DD-r²SCAN's and r²SCAN's rest on an extended curve."}, {"member": "Be_Ga–Fe_Ga", "note": "It lies on site 1 of Ga's 2 kinds (4 O at a mean 1.84 Å in the crystal) and site 2 of Ga's 2 kinds (6 O at a mean 2.00 Å in the crystal).", "r²SCAN": 0.03}, {"member": "Be_Ga–Zn_Ga", "note": "It lies on site 1 of Ga's 2 kinds (4 O at a mean 1.84 Å in the crystal) and site 2 of Ga's 2 kinds (6 O at a mean 2.00 Å in the crystal). Its own record has further notes. HSE06's is 0.1 to 0.3, by where the extension begins."}, {"member": "Be_Ga–In_Ga", "note": "It lies on site 1 of Ga's 2 kinds (4 O at a mean 1.84 Å in the crystal) and site 2 of Ga's 2 kinds (6 O at a mean 2.00 Å in the crystal). Its own record has further notes."}]}, {"quantity": "the classical barrier to capturing a hole, in eV, where the level is in the gap and the curves give one under 2.5", "methods_and_checks": ["DFT, in supercells of 120 to 224 sites, with the screened hybrid HSE06, r²SCAN with 1/ε∞ of exact exchange (DD-r²SCAN), the middle-range hybrid HISS and plain r²SCAN. Each has its own band edges and its own curves, along the line between the two charges' minima. A small v is a vacancy. These missed their lab check: half of 16 in HSE06 were 0.12 to 2.3 eV where the measured activation energy is under 0.09, so a high one doesn't show that the real capture is slow."], "members": [{"member": "Be_Ga", "note": "It lies on site 1 of Ga's 2 kinds (4 O at a mean 1.84 Å in the crystal). Its own record has further notes. HSE06's, DD-r²SCAN's, HISS's and r²SCAN's rest on an extended curve.", "HSE06": 0.0, "DD-r²SCAN": 0.03, "HISS": 0.01, "r²SCAN": 0.04}, {"member": "Be_Ga–C_O", "note": "It lies on site 1 of Ga's 2 kinds (4 O at a mean 1.84 Å in the crystal) and site 3 of O's 3 kinds (3 Ga at a mean 1.87 Å in the crystal). 0 is never the stable charge. Its own record has further notes. HSE06's, DD-r²SCAN's, HISS's and r²SCAN's rest on an extended curve."}, {"member": "Be_Ga–N_O", "note": "It lies on site 1 of Ga's 2 kinds (4 O at a mean 1.84 Å in the crystal) and site 3 of O's 3 kinds (3 Ga at a mean 1.87 Å in the crystal). 0 is never the stable charge if another defect of the same atoms counts at +1. Its own record has further notes.", "HSE06": 0.0, "DD-r²SCAN": 0.07, "HISS": 0.02, "r²SCAN": 0.08}, {"member": "Be_Ga–Mg_Ga", "note": "It lies on site 1 of Ga's 2 kinds (4 O at a mean 1.84 Å in the crystal) and site 2 of Ga's 2 kinds (6 O at a mean 2.00 Å in the crystal). Its own record has further notes."}, {"member": "Al_Ga–Be_Ga", "note": "It lies on site 1 of Ga's 2 kinds (4 O at a mean 1.84 Å in the crystal) and site 2 of Ga's 2 kinds (6 O at a mean 2.00 Å in the crystal). Its own record has further notes. HSE06's, DD-r²SCAN's, HISS's and r²SCAN's rest on an extended curve.", "HSE06": 0.0, "DD-r²SCAN": 0.03, "HISS": 0.01, "r²SCAN": 0.03}, {"member": "Be_Ga–S_O", "note": "It lies on site 1 of Ga's 2 kinds (4 O at a mean 1.84 Å in the crystal) and site 1 of O's 3 kinds (3 Ga at a mean 1.91 Å in the crystal). 0 is never the stable charge. HSE06's, DD-r²SCAN's and r²SCAN's rest on an extended curve.", "r²SCAN": 0.06}, {"member": "Be_Ga–Ca_Ga", "note": "It lies on site 1 of Ga's 2 kinds (4 O at a mean 1.84 Å in the crystal) and site 2 of Ga's 2 kinds (6 O at a mean 2.00 Å in the crystal). Its own record has further notes. r²SCAN's rests on an extended curve."}, {"member": "Be_Ga–Fe_Ga", "note": "It lies on site 1 of Ga's 2 kinds (4 O at a mean 1.84 Å in the crystal) and site 2 of Ga's 2 kinds (6 O at a mean 2.00 Å in the crystal). HSE06's, HISS's and r²SCAN's rest on an extended curve.", "HSE06": 0.02, "HISS": 0.03, "r²SCAN": 0.0}, {"member": "Be_Ga–Zn_Ga", "note": "It lies on site 1 of Ga's 2 kinds (4 O at a mean 1.84 Å in the crystal) and site 2 of Ga's 2 kinds (6 O at a mean 2.00 Å in the crystal). Its own record has further notes. DD-r²SCAN's and r²SCAN's rest on an extended curve."}, {"member": "Be_Ga–In_Ga", "note": "It lies on site 1 of Ga's 2 kinds (4 O at a mean 1.84 Å in the crystal) and site 2 of Ga's 2 kinds (6 O at a mean 2.00 Å in the crystal). Its own record has further notes. HSE06's, DD-r²SCAN's, HISS's and r²SCAN's rest on an extended curve.", "HSE06": 0.0, "DD-r²SCAN": 0.08, "HISS": 0.01, "r²SCAN": 0.02}]}]}